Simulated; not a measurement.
{"formula": "CoPd2Te2", "space_group": "Ibam", "property": "orbital make-up of the electronic states", "method": {"name": "r²SCAN, with Löwdin's projections of the states", "program": "our DFT code", "known_error": "In our tests on 61 crystals, our DFT code and VASP agreed within 0.05 eV on a centre and 1 point on a share nine times in ten, but another choice of orbitals often changes a share by 10 to 60% of itself, and typically moves a centre by 0.1 eV, or by 0.3 for an early metal's d and 0.7 for a metal's p."}, "notes": ["Our DFT code projects the states on free atoms' orbitals, made orthogonal by Löwdin's method, and our own script averages over energy, so counts and shares are approximate.", "A shell's centre is the mean energy of the middle 80% of its filled states, over all its element's atoms, and its marks are the means around their 10% and 90% points. Its count includes its share of the bonds, so a formally empty shell has one too.", "Energies are from the Fermi level, and states are counted down to −12 eV, or −17 for Te 5s and Te 5p. A shell may have gaps between its marks, so its centre is a mean and needn't be a level. Weight in a distant band can pull a mark far out, and the centre too.", "Densities of states are of both spins, and are converged to about 5%, except beside narrow peaks and in dips. Those at the Fermi level are averaged over about 0.1 eV, so beside a steep edge they take in its tail.", "The rest of the states lies in shells that aren't named, such as most elements' outer s, or in no orbital, as between the atoms. Most metals' empty p shells aren't projected on, so their neighbours' counts and shares take in part of that weight.", "These states are calculated without spin–orbit coupling, which would split Te 5p.", "The remaining notes are on the crystal's structure and ground state.", "r²SCAN puts the magnetic metals Cr, Fe and Co too low in energy beside many of their compounds, so this crystal's energy above the hull may be too high."], "caution": "The crystal's structure or ground state is in some doubt; see the notes after the results.", "values": {"filled_shells": {"Co 3d": {"electrons_per_atom": 8.0, "centre_eV": -1.87, "lower_mark_eV": -4.0, "upper_mark_eV": -0.7}, "Pd 4d": {"electrons_per_atom": 9.3, "centre_eV": -3.16, "lower_mark_eV": -5.1, "upper_mark_eV": -1.6}, "Te 5s": {"electrons_per_atom": 1.8, "centre_eV": -12.51, "lower_mark_eV": -13.5, "upper_mark_eV": -6.4}, "Te 5p": {"electrons_per_atom": 4.1, "centre_eV": -4.66, "lower_mark_eV": -6.7, "upper_mark_eV": -1.3}}, "states_at_the_fermi_level_per_eV_per_atom": 0.39, "mean_states_per_eV_per_atom_in_ranges_from_the_fermi_level": {"−1.5 to 0 eV": 0.85, "−0.3 to 0 eV": 0.41, "0 to 0.3 eV": 0.54, "0 to 1.5 eV": 0.57}, "shares_at_the_fermi_level_percent": {"Co 3d": 36, "Te 5p": 30, "Pd 4d": 25, "Te 5s": 3, "the rest": 6}, "states_at_the_fermi_level_per_eV_per_atom_of_its_element": {"Co 3d": 0.7, "Pd 4d": 0.24, "Te 5s": 0.033, "Te 5p": 0.29}}, "structure": {"cell": {"a": 6.307, "b": 11.152, "c": 5.219}, "sites": [["Co", "4a", 0, 0, 0.25], ["Pd", "8j", 0.1319, 0.3935, 0], ["Te", "8j", 0.2163, 0.1422, 0]], "relaxed_in": "r²SCAN", "starting_structure": "a calculated one from the Materials Project"}, "ground_state": {"method": "r²SCAN", "program": "our DFT code", "energy_above_hull_meV_per_atom": 72, "magnetic_order": "antiferromagnetic", "kind_of_order_is_decided_in_this_method": false}, "notes_on_the_results": {"notes": ["Within 1.5 eV of the Fermi level the density of states, per eV and atom and averaged over about 0.1 eV, is highest (1.52) at −1.45 eV. Within 1.5 eV of the Fermi level it is lowest (0.39) at the Fermi level.", "The remaining notes are on the crystal's structure and ground state.", "The magnetic order is undecided, since the lowest states are too close to rank with confidence. DFT often gives a metal weak moments that the real one lacks, so this one's may not be real."]}, "run_times": {"this_property": ["Our DFT code, r²SCAN single point with density of states (20 atoms, 180 k-points, 800-point k-mesh for the density of states, spin-polarised): 3.0 min on 16 vCPUs (AMD EPYC)."]}}